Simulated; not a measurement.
{"title": "Surface group's replacement, on amorphous Si₃N₄ with 4.3 NH₂ and 4.3 NH per nm²: aniline replaces a surface NH₂ with NHPh, releasing NH₃", "sort": "surface group's replacement", "process": "Steps of this sort occur in a surface's treatment before or during atomic layer deposition. These molecules and this surface are one of many combinations that were calculated for comparison, and need not be a working process.", "equation": "NH₂* + aniline → NHPh* + NH₃", "notation": "A star marks what is bound to the surface.", "surface": "amorphous Si₃N₄ with 4.3 NH₂ and 4.3 NH per nm²", "molecules": ["aniline", "NH₃, ammonia"], "series": [{"series": "on several surfaces: aniline replaces a surface NH₂ with NHPh, releasing NH₃", "what_changes": "the surface", "here": "amorphous Si₃N₄ with 4.3 NH₂ and 4.3 NH per nm²"}, {"series": "on amorphous Si₃N₄ with 4.3 NH₂ and 4.3 NH per nm²: HY replaces a surface NH₂ with Y, releasing NH₃", "what_changes": "the molecule HY", "here": "aniline"}], "method": {"slab": "The slab was cut from a glass that learned NEP potentials quenched from the melt, and that r²SCAN+rVV10 relaxed to zero stress. Its lower part is held, and the cut bonds there are capped with H. The learned PET-MAD-S 1.6 annealed both the glass and the slab's top, and r²SCAN+rVV10 then chose among several forms. This is one patch of 1.2 nm² of one glass, whose sites differ from each other and from other patches'. Its top has tetrahedra that share an edge, which may be unusually reactive. For this record DFT relaxed all but the 39 held atoms of the slab's 105 (Si₃₁N₄₆H₂₈), in a periodic cell of 10.73 by 10.87 Å at 87° (1.16 nm²) that is 27.5 Å high. Any DFT that went into making the slab beforehand, as for its lattice constants, was done in our DFT code, another plane-wave PAW code.", "dft": "Plane-wave PAW DFT in VASP 6.6.1, with a cutoff of 500 eV, the Γ point alone, Gaussian smearing of 0.01 eV and a dipole correction. Each gas is one molecule in a box, at the same cutoff. The PAW datasets are VASP's C_GW_new, H_GW, N_GW_new and Si, whose projectors are applied in real space on slabs. Structures were converged on r²SCAN+rVV10's own forces, to 0.03 eV/Å unless a doubt says otherwise, by our optimiser, in which a learned potential only chooses the next point. Each energy is then a single point from a fresh start, with its total moment held at a whole number. Where a closed shell on a slab had orbitals that polarise easily, or a narrow gap, a start with opposed moments was tried too, and a triplet if that won, if the gap was narrow or, in r²SCAN+rVV10, if one atom had filled and empty levels close together. A molecule with a small gap was tried at other total moments. Other methods began from r²SCAN+rVV10's moments, and on a slab kept an open shell's total. The lowest state is given, and that search can miss a lower one. The values in HSE06-D3(BJ), rev-vdW-DF2 and RPBE are such single points on r²SCAN+rVV10's structures, and not those methods' own minima or saddles. RPBE has no dispersion term, so can put a state that dispersion binds, as it does a large adsorbed molecule, far too high. Short launches in RPBE start each run, seed its spins, and print the charges of r²SCAN+rVV10's orbitals, which they then hold still. Their energies and forces, of which VASP can warn, aren't used.", "search": "Paths were searched with the potential PET-MAD (PET-MAD-S 1.6, learned from r²SCAN without spin), with D3(BJ) added. From 5 choices of reacting atoms it relaxed 224 poses with the bonds half made, tried to climb from 32 of them to saddles, and drove the bonds from 20 other starts, and found 39 paths, repeats included. The choices were of these sorts: in place of an NH₂ bonded to one Si, with the molecule's hydrogen going straight to the NH₂; in place of an NH₂ bonded to one Si, with the molecule's proton passed on by an NH₂ bonded to one Si. A second learned potential made 171 further searches for saddles and relaxed 200 poses of the adsorbed gas. 8 of the lowest paths were then tried in DFT. The record gives one that runs downhill from the gas if there is one, and otherwise the lowest, preferring those without side reactions. Each saddle has a negative curvature in DFT, and was followed down on both sides. A lower path, or another reaction altogether, may exist. Any barrier between the gas and the path's start wasn't searched for in DFT.", "zero_point_terms": "They are harmonic, from the vibrations of 11 atoms at and around the reacting bonds, with all the others held. Each is for r²SCAN+rVV10's own states, and needn't suit a method whose value is between others. None is given for a value whose free molecule isn't wholly among those atoms. DFT's are from central differences of 0.03 Å, which soften the turning of an X–H, so that a free H₂'s or HF's reads up to about 200i cm⁻¹. "}, "known_errors": ["This sort of step hasn't been checked against measurements. Where 17 of our saddles' energies from the gas were set against experiments, mostly for small molecules on silicon and metals, r²SCAN+rVV10 was off by 0.38 eV on average (70% of their mean size), and too low in 16. On the same structures the error was 0.30 eV (55%) in rev-vdW-DF2, 0.28 eV (51%) in RPBE. These checks, and any counts of repeated searches, are from calculations in our DFT code, another code. On our DFT code's structures for 81 cases, VASP's barriers and energies differed from that code's by a mean 0.016 eV in r²SCAN+rVV10 (1.4% of their mean size), by 0.009 eV or less in HSE06-D3(BJ) and RPBE (under 1%), and by 0.031 eV in rev-vdW-DF2 (3%). In the 38 quickest of 64 cases that were repeated whole, r²SCAN+rVV10's values differed by a median 0.013 eV (1%). But three of those searches ended with another path or site, and had values up to fourfold, or 1.5 eV, apart.", "In 97 random steps of this kind, searched with one potential, a second search with twice the tries found a path more than 0.1 eV lower, or one with no barrier, in 16, where barriers averaged 0.9 eV. Three slower ones hadn't ended, and neither search can find a mechanism that wasn't among its routes.", "In our DFT code, a finer k-mesh moved barriers and reaction energies by under 0.01 eV on average (under 1%), and by 0.17 eV at most.", "Energies are electronic ones, extrapolated to no smearing, with no zero-point, thermal or entropy terms and no spin–orbit coupling. They hold for this slab and coverage, and the slab's size wasn't varied for this case."], "doubts": ["Some of these results are doubtful; see the notes after them."], "reacting_bonds": {"site_and_mechanism": "in place of an NH₂ bonded to one Si, with the molecule's hydrogen going straight to the NH₂", "bonds_to_form": ["H113–N103", "Si71–N106"], "bonds_to_break": ["N106–H113"], "bonds_free_to_break_or_stay": ["Si71–N103"]}, "outcome": "Two saddles were found on the path.", "values": [{"quantity": "barrier", "definition": "The energy of saddle 1 less that of the adsorbed complex. It's the path's largest rise from a minimum to a later saddle. The path itself starts 0.14 eV above the latter, and no barrier between those two was calculated.", "eV": {"r²SCAN+rVV10": 1.88, "HSE06-D3(BJ)": 1.86, "rev-vdW-DF2": 1.73, "RPBE": 1.89}, "agreement": "The slab's 3 methods with dispersion span 0.15 eV, or 8% of r²SCAN+rVV10's value.", "zero_point_term_to_add_eV": {"r²SCAN+rVV10": -0.12}}, {"quantity": "saddle's energy from the gas", "definition": "The energy of saddle 1 less that of the reactants apart. It's negative where the saddle lies below the gas's level.", "eV": {"r²SCAN+rVV10": 0.97, "HSE06-D3(BJ)": 0.88, "rev-vdW-DF2": 0.89, "RPBE": 1.99}, "agreement": "The slab's 3 methods with dispersion agree on the sign, and span 0.09 eV, or 9% of r²SCAN+rVV10's value. RPBE, without dispersion, has the same sign as r²SCAN+rVV10."}, {"quantity": "reverse barrier", "definition": "The energy of saddle 1 less that of the path's end. It's the largest such rise on the way back from the path's end.", "eV": {"r²SCAN+rVV10": 1.77, "HSE06-D3(BJ)": 1.75, "rev-vdW-DF2": 1.65, "RPBE": 1.94}, "agreement": "The slab's 3 methods with dispersion span 0.12 eV, or 7% of r²SCAN+rVV10's value.", "zero_point_term_to_add_eV": {"r²SCAN+rVV10": -0.08}}, {"quantity": "largest rise", "definition": "Each method's own largest rise from one state to a later one, between the reactants and the products, among the states that it calculated. In r²SCAN+rVV10 it's from the adsorbed complex to saddle 1.", "eV": {"r²SCAN+rVV10": 1.88, "HSE06-D3(BJ)": 1.86, "rev-vdW-DF2": 1.73, "RPBE": 1.99}, "agreement": "The slab's 3 methods with dispersion span 0.15 eV, or 8% of r²SCAN+rVV10's value.", "zero_point_term_to_add_eV": {"r²SCAN+rVV10": -0.12}}, {"quantity": "adsorption energy", "definition": "The energy of the adsorbed complex less that of the reactants apart. It's negative where the gas binds, before it reacts. Only places near the reacting sites were searched.", "eV": {"r²SCAN+rVV10": -0.91, "HSE06-D3(BJ)": -0.99, "rev-vdW-DF2": -0.84, "RPBE": 0.1}, "agreement": "The slab's 3 methods with dispersion agree on the sign, and span 0.15 eV, or 16% of r²SCAN+rVV10's value. RPBE, without dispersion, has the opposite sign to r²SCAN+rVV10."}, {"quantity": "reaction energy", "definition": "The energy of the products apart less that of the reactants apart. It's negative where the step releases energy. The surface after was relaxed from this path's end, and may not be in its lowest form.", "eV": {"r²SCAN+rVV10": -0.27, "HSE06-D3(BJ)": -0.36, "rev-vdW-DF2": -0.26, "RPBE": 0.14}, "agreement": "The slab's 3 methods with dispersion agree on the sign, and span 0.10 eV, or 37% of r²SCAN+rVV10's value. RPBE, without dispersion, has the opposite sign to r²SCAN+rVV10."}, {"quantity": "reaction energy to the lowest product found", "definition": "The same equation's energy, to the lowest product of a separate search over sites and conformers, which a learned potential proposed and DFT relaxed. No path to that product was calculated. This case's series take this value. Its route or site, before it relaxed: in place of an NH₂ bonded to one Si, with the molecule's hydrogen going straight to the NH₂. In it Si63 is bonded to N66, N53, N106 and N45; N106 is bonded to H114, C107 and Si63. It's the lower of the two in r²SCAN+rVV10, but in RPBE the product of the plain reaction energy lies lower.", "eV": {"r²SCAN+rVV10": -0.42, "HSE06-D3(BJ)": -0.55, "rev-vdW-DF2": -0.41, "RPBE": 0.23}, "agreement": "The slab's 3 methods with dispersion agree on the sign, and span 0.14 eV, or 33% of r²SCAN+rVV10's value. RPBE, without dispersion, has the opposite sign to r²SCAN+rVV10."}, {"quantity": "reaction energy before anything leaves", "definition": "The energy of the path's end less that of the reactants apart.", "eV": {"r²SCAN+rVV10": -0.79, "HSE06-D3(BJ)": -0.88, "rev-vdW-DF2": -0.76, "RPBE": 0.05}, "agreement": "The slab's 3 methods with dispersion agree on the sign, and span 0.12 eV, or 15% of r²SCAN+rVV10's value. RPBE, without dispersion, has the opposite sign to r²SCAN+rVV10."}, {"quantity": "desorption energy of what leaves", "definition": "The energy of the products apart less that of the path's end. It includes the surface's relaxation afterwards, and no barrier to it was searched for.", "eV": {"r²SCAN+rVV10": 0.52, "HSE06-D3(BJ)": 0.52, "rev-vdW-DF2": 0.5, "RPBE": 0.09}, "agreement": "The slab's 3 methods with dispersion agree on the sign, and span 0.02 eV, or 4% of r²SCAN+rVV10's value. RPBE, without dispersion, has the same sign as r²SCAN+rVV10.", "zero_point_term_to_add_eV": {"r²SCAN+rVV10": -0.08}}], "rate_constants": {"about": "log₁₀ of rates in s⁻¹ over one saddle at one site, by harmonic transition-state theory. Each takes its method's energies, and r²SCAN+rVV10's quantum vibrations of the atoms that the zero-point terms cover, with those under 50 cm⁻¹ raised to that. The spread is that of the methods with dispersion. It isn't the whole error, since tunnelling, other paths, anharmonic motion and the other atoms' entropy are left out. None is given where a barrier is too low for the theory, or from a molecule that the method binds by under 3kT. They haven't been checked against measurements, and aren't rates of growth or etching.", "tables": [{"of": "From the adsorbed complex over saddle 1. The molecule can desorb instead, so this doesn't rank gases by how readily they react.", "rates": [{"celsius": 100, "log10_per_second": {"r²SCAN+rVV10": -11.2, "HSE06-D3(BJ)": -10.9, "rev-vdW-DF2": -9.1, "RPBE": null}, "spread_in_decades": 2.1}, {"celsius": 200, "log10_per_second": {"r²SCAN+rVV10": -6.1, "HSE06-D3(BJ)": -5.9, "rev-vdW-DF2": -4.4, "RPBE": null}, "spread_in_decades": 1.7}, {"celsius": 300, "log10_per_second": {"r²SCAN+rVV10": -2.8, "HSE06-D3(BJ)": -2.6, "rev-vdW-DF2": -1.4, "RPBE": null}, "spread_in_decades": 1.4}, {"celsius": 400, "log10_per_second": {"r²SCAN+rVV10": -0.5, "HSE06-D3(BJ)": -0.3, "rev-vdW-DF2": 0.7, "RPBE": null}, "spread_in_decades": 1.2}]}, {"of": "Backwards from the path's end over saddle 1. The molecule can desorb instead, so this doesn't rank gases by how readily they react.", "rates": [{"celsius": 100, "log10_per_second": {"r²SCAN+rVV10": -11.3, "HSE06-D3(BJ)": -11.1, "rev-vdW-DF2": -9.8, "RPBE": null}, "spread_in_decades": 1.5}, {"celsius": 200, "log10_per_second": {"r²SCAN+rVV10": -6.6, "HSE06-D3(BJ)": -6.4, "rev-vdW-DF2": -5.4, "RPBE": null}, "spread_in_decades": 1.2}, {"celsius": 300, "log10_per_second": {"r²SCAN+rVV10": -3.5, "HSE06-D3(BJ)": -3.4, "rev-vdW-DF2": -2.5, "RPBE": null}, "spread_in_decades": 1.0}, {"celsius": 400, "log10_per_second": {"r²SCAN+rVV10": -1.4, "HSE06-D3(BJ)": -1.3, "rev-vdW-DF2": -0.5, "RPBE": null}, "spread_in_decades": 0.9}]}]}, "notes": ["Where two minima follow each other on the path, the saddle between them wasn't located. They can differ in conformation or in bonding.", "HSE06-D3(BJ)'s exact exchange is on VASP's coarser grid (PRECFOCK = Fast). "], "states": {"about": "All of these are r²SCAN+rVV10's, unless a key names another method. An atom's number is its place in the cell, and a bonded neighbour is any atom within about 1.3 times the sum of the covalent radii, which at a saddle can be a mere contact. Energies count from the surface before the step, with any arriving gas far away. An imaginary wavenumber is from DFT's curvature along a direction that the optimiser's model gave, so its size is roughly a lower limit. Stiff vibrations are the harmonic ones above 1300 cm⁻¹, of the atoms around the reacting bonds alone. A slab's gap and edges are those of the whole thin slab at its k-points, surface states and underside included, so they aren't the material's own. Where a molecule has no bound empty level, its LUMO is a state of its box. The dipole is the whole cell's, and is positive where its positive end is on top. Bader's charges are left out where their basins were doubtful, and on a slab with covalent bonds between like atoms, where their signs can mislead. Hirshfeld's are on another scale, and are usually several times smaller. ", "in_order": [{"state": "the surface before the step", "is": "a minimum", "lengths_Å": {"Si71–N103": 1.73}, "stiff_vibrations_per_cm": [1571, 3479, 3559], "bonded_neighbours_Å": {"Si71": "N66 1.73, N103 1.73, N70 1.79, N58 1.79", "N103": "H105 1.01, H104 1.01, Si71 1.73"}, "hirshfeld_charges_e": {"Si71": 0.47, "N103": -0.29}, "gap_eV": {"r²SCAN+rVV10": 3.74, "HSE06-D3(BJ)": 4.34}, "band_edges_from_the_vacuum_eV": {"r²SCAN+rVV10": {"highest_filled": -4.52, "lowest_empty": -0.78}, "HSE06-D3(BJ)": {"highest_filled": -5.18, "lowest_empty": -0.83}}, "dipole_e_Å": 0.48}, {"state": "the arriving gas", "is": "a molecule of C₆H₇N", "lengths_Å": {"N106–H113": 1.01}, "stiff_vibrations_per_cm": [1361, 1371, 1644, 3534, 3636], "bonded_neighbours_Å": {"N106": "H114 1.01, H113 1.01, C107 1.39", "H113": "N106 1.01"}, "hirshfeld_charges_e": {"N106": -0.19, "H113": 0.12}, "homo_lumo_gap_eV": {"r²SCAN+rVV10": 4.28, "HSE06-D3(BJ)": 5.05}}, {"state": "the adsorbed complex", "is": "a minimum off the path, the lowest that was found with the gas whole, which may lie at another site", "energy_eV": -0.91, "lengths_Å": {"N106–H113": 1.02, "H114–N72": 2.05, "N106–H105": 2.15}, "stiff_vibrations_per_cm": [1370, 1403, 1589, 1685, 3304, 3400, 3424, 3532], "bonded_neighbours_Å": {"N72": "H90 1.01, Si69 1.75, Si59 1.77", "H105": "N103 1.02", "N106": "H113 1.02, H114 1.02, C107 1.39", "H113": "N106 1.02", "H114": "N106 1.02"}, "hirshfeld_charges_e": {"N72": -0.32, "H105": 0.09, "N106": -0.18, "H113": 0.09, "H114": 0.08}, "gap_eV": {"r²SCAN+rVV10": 3.82, "HSE06-D3(BJ)": 4.6}, "dipole_e_Å": 0.17}, {"state": "the path's start", "is": "a minimum", "energy_eV": -0.77, "lengths_Å": {"H113–N103": 2.05, "Si71–N106": 4.12, "N106–H113": 1.02, "Si71–N103": 1.73}}, {"state": "saddle 1", "is": "a saddle", "energy_eV": 0.97, "lengths_Å": {"H113–N103": 1.32, "Si71–N106": 2.06, "N106–H113": 1.25, "Si71–N103": 1.89}, "angles_deg": {"N106–H113–N103": 132, "Si71–N103–H113": 80, "H113–N106–Si71": 75, "N103–Si71–N106": 73}, "imaginary_wavenumber_per_cm": 1214, "stiff_vibrations_per_cm": [1309, 1421, 1567, 1639, 1755, 3282, 3344, 3528], "bonded_neighbours_Å": {"Si71": "N70 1.79, N66 1.82, N103 1.89, N58 1.93, N106 2.06", "N103": "H105 1.01, H104 1.03, H113 1.32, Si71 1.89", "N106": "H114 1.02, H113 1.25, C107 1.40, Si71 2.06", "H113": "N106 1.25, N103 1.32"}, "hirshfeld_charges_e": {"Si71": 0.5, "N103": -0.25, "N106": -0.17, "H113": 0.08}, "gap_eV": {"r²SCAN+rVV10": 3.6, "HSE06-D3(BJ)": 4.24}, "dipole_e_Å": 0.34}, {"state": "intermediate 1", "is": "a minimum", "energy_eV": 0.2, "lengths_Å": {"H113–N103": 1.02, "Si71–N106": 1.83, "N106–H113": 2.24, "Si71–N103": 2.04}}, {"state": "saddle 2", "is": "a saddle", "energy_eV": 0.25, "lengths_Å": {"H113–N103": 1.01, "Si71–N106": 1.78, "N106–H113": 2.42, "Si71–N103": 2.35}, "angles_deg": {"N106–H113–N103": 86, "Si71–N103–H113": 113, "H113–N106–Si71": 86, "N103–Si71–N106": 75}, "stiff_vibrations_per_cm": [1378, 1437, 1615, 1691, 3103, 3431, 3548, 3565], "bonded_neighbours_Å": {"Si71": "N106 1.78, N70 1.80, N66 1.82, N58 1.86, N103 2.35", "N103": "H113 1.01, H105 1.02, H104 1.03, Si71 2.35", "N106": "H114 1.01, C107 1.38, Si71 1.78", "H113": "N103 1.01"}, "hirshfeld_charges_e": {"Si71": 0.49, "N103": -0.21, "N106": -0.21, "H113": 0.11}, "gap_eV": {"r²SCAN+rVV10": 3.6, "HSE06-D3(BJ)": 4.07}, "dipole_e_Å": 0.31}, {"state": "intermediate 2", "is": "a minimum", "energy_eV": -0.8, "lengths_Å": {"H113–N103": 1.01, "Si71–N106": 1.71, "N106–H113": 3.79, "Si71–N103": 3.85}}, {"state": "the path's end", "is": "a minimum", "energy_eV": -0.79, "lengths_Å": {"H113–N103": 1.02, "Si71–N106": 1.72, "N106–H113": 3.28, "Si71–N103": 3.96}, "stiff_vibrations_per_cm": [1375, 1486, 1643, 1652, 3364, 3393, 3518, 3569], "bonded_neighbours_Å": {"Si71": "N106 1.72, N66 1.74, N70 1.78, N58 1.80", "N103": "H105 1.01, H113 1.02, H104 1.02", "N106": "H114 1.02, C107 1.38, Si71 1.72", "H113": "N103 1.02"}, "hirshfeld_charges_e": {"Si71": 0.48, "N103": -0.24, "N106": -0.21, "H113": 0.11}, "gap_eV": {"r²SCAN+rVV10": 3.72, "HSE06-D3(BJ)": 4.2}, "dipole_e_Å": 0.26}, {"state": "the surface after the step", "is": "a minimum", "lengths_Å": {"Si71–N106": 1.72}, "stiff_vibrations_per_cm": [1360, 1434, 3588], "bonded_neighbours_Å": {"Si71": "N106 1.72, N66 1.74, N70 1.78, N58 1.79", "N106": "H114 1.01, C107 1.38, Si71 1.72"}, "hirshfeld_charges_e": {"Si71": 0.48, "N106": -0.2}, "gap_eV": {"r²SCAN+rVV10": 3.82, "HSE06-D3(BJ)": 4.38}, "band_edges_from_the_vacuum_eV": {"r²SCAN+rVV10": {"highest_filled": -4.91, "lowest_empty": -1.09}, "HSE06-D3(BJ)": {"highest_filled": -5.44, "lowest_empty": -1.06}}, "dipole_e_Å": 0.22}, {"state": "the leaving gas", "is": "a molecule of NH₃", "lengths_Å": {"H113–N103": 1.01}, "stiff_vibrations_per_cm": [1665, 1666, 3453, 3574, 3577], "bonded_neighbours_Å": {"N103": "H104 1.01, H105 1.01, H113 1.01", "H113": "N103 1.01"}, "hirshfeld_charges_e": {"N103": -0.3, "H113": 0.1}, "homo_lumo_gap_eV": {"r²SCAN+rVV10": 6.21, "HSE06-D3(BJ)": 6.75}}]}, "structures": {"about": "Positions in Å of the reacting groups and the atoms that hold them, with the vacuum along +z. The slab is periodic in its plane, so two bonded atoms may be printed a cell apart. The minima and saddles are r²SCAN+rVV10's."}, "notes_on_the_results": {"doubts": ["Another proposed path, which might be lower, came to nothing in DFT. It reacted in another way first."]}, "run_times": ["search for the step's paths with the learned potential PET-MAD and D3(BJ) (119 atoms): 6,745 s on 16 vCPUs (AMD EPYC).", "first guesses at the step's saddles with the learned potential PET-MAD and D3(BJ) (119 atoms): 747 s on 16 vCPUs (AMD EPYC).", "searches for saddles and their ends with a learned potential, and not DFT, 3 runs (119 atoms): 50 to 455 s each on one shared H100.", "turning groups about their bonds, with no energies: 4 s on 4 vCPUs (AMD EPYC).", "relaxations with a learned potential, and not DFT, 2 runs (115 to 119 atoms): 40 to 45 s each on one shared H100.", "checks of the proposed structures with the learned potential PET-MAD and D3(BJ), 2 runs (119 atoms): 66 to 310 s each on 8 vCPUs (AMD EPYC).", "r²SCAN+rVV10 relaxation in VASP, with the learned potential PET-MAD choosing the steps, 10 runs (105 to 119 atoms): 159 to 746 s each on 32 vCPUs (AMD EPYC, Intel Xeon).", "r²SCAN+rVV10 single point in VASP, after a rough start in RPBE, 16 runs (105 to 119 atoms): 150 to 434 s each on 32 vCPUs (AMD EPYC, Intel Xeon).", "r²SCAN+rVV10 relaxation of a molecule in VASP, with the learned potential PET-MAD choosing the steps, 2 runs (4 to 14 atoms): 89 to 911 s each on 8 vCPUs (AMD EPYC, Intel Xeon).", "r²SCAN+rVV10 single point of a molecule in VASP, after a rough start in RPBE, 2 runs (4 to 14 atoms): 102 to 154 s each on 8 vCPUs (AMD EPYC, Intel Xeon).", "r²SCAN+rVV10 search for saddles and their ends in VASP, with the learned potential PET-MAD choosing the steps, 2 runs (119 atoms): 7,326 to 12,593 s each on 32 vCPUs (AMD EPYC).", "search for the lowest product with the learned potential PET-MAD and D3(BJ) (119 atoms): 648 s on 16 vCPUs (AMD EPYC).", "rev-vdW-DF2 single point in VASP, after a rough start in RPBE, 7 runs (105 to 119 atoms): 191 to 507 s each on 16 vCPUs (AMD EPYC, Intel Xeon).", "RPBE single point in VASP, after a rough start in RPBE, 7 runs (105 to 119 atoms): 167 to 369 s each on 16 vCPUs (AMD EPYC).", "HSE06-D3(BJ) single point in VASP, after a rough start in RPBE, 7 runs (105 to 119 atoms): 159 to 536 s each on 32 vCPUs (AMD EPYC, Intel Xeon).", "rev-vdW-DF2 single point of a molecule in VASP, after a rough start in RPBE, 2 runs (4 to 14 atoms): 35 to 337 s each on 8 vCPUs (AMD EPYC, Intel Xeon).", "RPBE single point of a molecule in VASP, after a rough start in RPBE, 2 runs (4 to 14 atoms): 20 to 141 s each on 8 vCPUs (AMD EPYC, Intel Xeon).", "HSE06-D3(BJ) single point of a molecule in VASP, after a rough start in RPBE, 2 runs (4 to 14 atoms): 30 to 76 s each on 8 vCPUs (AMD EPYC, Intel Xeon).", "r²SCAN+rVV10 force constants by finite differences in VASP, 6 runs (105 to 119 atoms): 2,535 to 4,431 s each on 32 vCPUs (AMD EPYC, Intel Xeon).", "r²SCAN+rVV10 force constants by finite differences in VASP, 2 runs (4 to 14 atoms): 454 to 1,486 s each on 8 vCPUs (AMD EPYC, Intel Xeon)."]}